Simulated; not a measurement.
{"title": "NH₂N(CH₃)₂(g) → NH₂* + N(CH₃)₂*, at an adatom and the nearest rest atom (bare Ga and bare Ga) on GaN(0001)-2×2 with Ga adatoms", "sort": "dissociative adsorption", "process": "epitaxy on GaN from the vapour, or its doping, pretreatment or contamination", "equation": "NH₂N(CH₃)₂(g) → NH₂* + N(CH₃)₂*", "surface": "GaN(0001)-2×2 with Ga adatoms: the face that ends in Ga, with one adatom over a second-layer atom (the T4 site) and one rest atom in each 2×2 unit. It is clean. The site is an adatom and the nearest rest atom (Ga and Ga), which are bare. In the equation, * marks a group on the surface.", "molecules": ["1,1-dimethylhydrazine"], "series": [{"series": "dissociative adsorption, as the reaction changes (crystal: GaN; face: (0001)-2×2 with metal adatoms; cover of the other sites: none; at an adatom and the nearest rest atom (bare Ga and bare Ga))", "what_changes": "the reaction", "here": "NH₂N(CH₃)₂(g) → NH₂* + N(CH₃)₂*"}, {"series": "dissociative adsorption, as the crystal changes (reaction: NH₂N(CH₃)₂(g) → NH₂* + N(CH₃)₂*; face: (0001)-2×2 with metal adatoms; cover of the other sites: none; site: an adatom and the nearest rest atom)", "what_changes": "the crystal", "here": "GaN, at an adatom and the nearest rest atom (bare Ga and bare Ga)"}, {"series": "dissociative adsorption, as the face changes (reaction: NH₂N(CH₃)₂(g) → NH₂* + N(CH₃)₂*; crystal: GaN; cover of the other sites: none)", "what_changes": "the face", "here": "(0001)-2×2 with metal adatoms, at an adatom and the nearest rest atom (bare Ga and bare Ga)"}], "method": {"slab": "The slab has 8 atomic layers, and was built at the bulk's r²SCAN+rVV10 lattice constants. Its lowest two layers are held, as is the underside's ending of H on three dangling bonds in four and BF₃ on the fourth. The top's reconstruction and cover were chosen, and weren't tested against others. For this record DFT relaxed all but the 45 held atoms of the slab's 120 (Ga₅₁B₃N₄₈H₉F₉), in a periodic cell of 11.01 by 11.01 Å at 120° (1.05 nm²) that is 30 Å high.", "dft": "Plane-wave PAW DFT in our DFT code, with a cutoff of 570 eV (around which the plane waves fade out), a 2×2 mesh of k-points shifted from Γ by 0.5 and 0.5 of a step, Gaussian smearing of 0.02 eV and a dipole correction. Each gas is one molecule in a box, at the same cutoff. Structures were converged on r²SCAN+rVV10's own forces, to 0.03 eV/Å unless a doubt says otherwise, by our optimiser, in which a learned potential only chooses the next point. Each energy is then a single point with a search for lower electronic states, magnetic ones included. The values in HSE06-D3(BJ), rev-vdW-DF2 and RPBE are such single points on r²SCAN+rVV10's structures, and not those methods' own minima or saddles. RPBE has no dispersion term, so can put a state that dispersion binds, as it does a large adsorbed molecule, far too high.", "search": "Paths were searched with the potential PET-MAD (PET-MAD-S 1.6, learned from r²SCAN without spin), with D3(BJ) added. From 2 choices of reacting atoms it relaxed 98 poses with the bonds half made, tried to climb from 4 of them to saddles, and drove the bonds from 10 other starts, and found 13 paths, repeats included. The choices were of these sorts: NH₂ goes to the Ga adatom and N(CH₃)₂ to the Ga rest atom; NH₂ goes to the Ga rest atom and N(CH₃)₂ to the Ga adatom. 2 of the lowest paths were then tried in DFT. The record gives one that runs downhill from the gas if there is one, and otherwise the lowest, preferring those without side reactions. Each saddle has a negative curvature in DFT, and was followed down on both sides. A lower path, or another reaction altogether, may exist. Any barrier between the gas and the path's start wasn't searched for in DFT.", "zero_point_terms": "They are harmonic, from the vibrations of 20 atoms at and around the reacting bonds, with all the others held. Each is for r²SCAN+rVV10's own states, and needn't suit a method whose value is between others.", "warnings": "The optimiser's points go through the program's interface for dynamics, which can warn of a trajectory's energy whenever the search jumps to an unrelated structure. A real change of electronic state at a given structure shows against its single point, and is then listed as a doubt."}, "known_errors": ["This sort of step missed our check against measurements. Against 3 measured activation energies of hydrides' and HCl's sticking on Si(001) and Ge(001), with zero-point terms added and the lowest of our mechanisms for each, r²SCAN+rVV10 was off by 0.33 eV on average (98% of their mean size), and too low in each. On the same structures the error was 0.26 eV (77%) in HSE06-D3(BJ), 0.21 eV (62%) in rev-vdW-DF2, 0.19 eV (57%) in RPBE. An apparent activation energy of sticking is only a rough measure of the saddle's energy from the gas.", "In 94 random steps of this kind, a second search with two to four times the tries found a path more than 0.1 eV lower, or one with no barrier, in 6, where barriers averaged 1.0 eV. Six slower ones hadn't ended, and neither search can find a mechanism that wasn't among its routes.", "On our structures, mostly of non-metals, VASP's single points repeated 133 of r²SCAN+rVV10's barriers to 0.008 eV on average (1% of their mean size), and 159 reaction energies to 0.012 eV (1%). A finer k-mesh moved such values by under 0.01 eV on average (under 1%), and by 0.17 eV at most.", "Energies are electronic ones, extrapolated to no smearing, with no zero-point, thermal or entropy terms and no spin–orbit coupling. They hold for this slab and coverage, and the slab's size wasn't varied for this case."], "reacting_bonds": {"site_and_mechanism": "NH₂ goes to the Ga rest atom and N(CH₃)₂ to the Ga adatom", "bonds_to_form": ["N121–Ga3", "N122–Ga119"], "bonds_to_break": ["N121–N122"]}, "outcome": "One saddle was found on the path.", "values": [{"quantity": "barrier", "definition": "The energy of the saddle less that of the path's start.", "eV": {"r²SCAN+rVV10": 0.85, "HSE06-D3(BJ)": 1.23, "rev-vdW-DF2": 0.81, "RPBE": 0.79}, "agreement": "The slab's 3 methods with dispersion span 0.42 eV, or 49% of r²SCAN+rVV10's value.", "zero_point_term_to_add_eV": {"r²SCAN+rVV10": -0.09}}, {"quantity": "saddle's energy from the gas", "definition": "The energy of the saddle less that of the reactants apart. It's negative where the saddle lies below the gas's level.", "eV": {"r²SCAN+rVV10": -0.78, "HSE06-D3(BJ)": -0.44, "rev-vdW-DF2": -0.56, "RPBE": 0.38}, "agreement": "The slab's 3 methods with dispersion agree on the sign, and span 0.34 eV, or 44% of r²SCAN+rVV10's value. RPBE, without dispersion, has the opposite sign to r²SCAN+rVV10.", "zero_point_term_to_add_eV": {"r²SCAN+rVV10": -0.03}}, {"quantity": "reverse barrier", "definition": "The energy of the saddle less that of the path's end.", "eV": {"r²SCAN+rVV10": 2.8, "HSE06-D3(BJ)": 3.15, "rev-vdW-DF2": 2.59, "RPBE": 2.99}, "agreement": "The slab's 3 methods with dispersion span 0.56 eV, or 20% of r²SCAN+rVV10's value.", "zero_point_term_to_add_eV": {"r²SCAN+rVV10": -0.02}}, {"quantity": "adsorption energy", "definition": "The energy of the path's start less that of the reactants apart. It's negative where the gas binds, before it reacts. Only places near the reacting sites were searched.", "eV": {"r²SCAN+rVV10": -1.63, "HSE06-D3(BJ)": -1.66, "rev-vdW-DF2": -1.38, "RPBE": -0.41}, "agreement": "The slab's 3 methods with dispersion agree on the sign, and span 0.28 eV, or 17% of r²SCAN+rVV10's value. RPBE, without dispersion, has the same sign as r²SCAN+rVV10.", "zero_point_term_to_add_eV": {"r²SCAN+rVV10": 0.06}}, {"quantity": "reaction energy", "definition": "The energy of the path's end less that of the reactants apart. It's negative where the step releases energy. The product is the minimum in which this path ends, and may not be the lowest.", "eV": {"r²SCAN+rVV10": -3.58, "HSE06-D3(BJ)": -3.59, "rev-vdW-DF2": -3.15, "RPBE": -2.61}, "agreement": "The slab's 3 methods with dispersion agree on the sign, and span 0.44 eV, or 12% of r²SCAN+rVV10's value. RPBE, without dispersion, has the same sign as r²SCAN+rVV10.", "zero_point_term_to_add_eV": {"r²SCAN+rVV10": -0.01}}], "rate_constants": {"about": "log₁₀ of rates in s⁻¹ over one saddle at one site, by harmonic transition-state theory. Each takes its method's energies, and r²SCAN+rVV10's quantum vibrations of the atoms that the zero-point terms cover, with those under 50 cm⁻¹ raised to that. The spread is that of the methods with dispersion. It isn't the whole error, since tunnelling, other paths, anharmonic motion and the other atoms' entropy are left out. None is given where a barrier is too low for the theory, or from a molecule that the method binds by under 3kT. They haven't been checked against measurements, and aren't rates of growth or etching.", "tables": [{"of": "From the gas over the saddle. It's for a free site and an ideal gas at 1 Torr, and holds while adsorbed molecules mostly desorb again. None is given where they would mostly fill the site.", "rates": [{"celsius": 700, "log10_per_second": {"r²SCAN+rVV10": null, "HSE06-D3(BJ)": 3.4, "rev-vdW-DF2": 4.1, "RPBE": -0.8}}, {"celsius": 900, "log10_per_second": {"r²SCAN+rVV10": null, "HSE06-D3(BJ)": 3.2, "rev-vdW-DF2": 3.7, "RPBE": -0.3}}, {"celsius": 1100, "log10_per_second": {"r²SCAN+rVV10": 4.3, "HSE06-D3(BJ)": 3.0, "rev-vdW-DF2": 3.5, "RPBE": 0.0}, "spread_in_decades": 1.3}]}, {"of": "From the path's start over the saddle. The molecule can desorb instead, so this doesn't rank gases by how readily they react.", "rates": [{"celsius": 700, "log10_per_second": {"r²SCAN+rVV10": 9.3, "HSE06-D3(BJ)": 7.3, "rev-vdW-DF2": 9.5, "RPBE": 9.6}, "spread_in_decades": 2.2}, {"celsius": 900, "log10_per_second": {"r²SCAN+rVV10": 10.0, "HSE06-D3(BJ)": 8.4, "rev-vdW-DF2": 10.2, "RPBE": 10.3}, "spread_in_decades": 1.8}, {"celsius": 1100, "log10_per_second": {"r²SCAN+rVV10": 10.5, "HSE06-D3(BJ)": 9.2, "rev-vdW-DF2": 10.7, "RPBE": 10.7}, "spread_in_decades": 1.5}]}, {"of": "Backwards from the path's end over the saddle.", "rates": [{"celsius": 700, "log10_per_second": {"r²SCAN+rVV10": -1.5, "HSE06-D3(BJ)": -3.3, "rev-vdW-DF2": -0.4, "RPBE": -2.5}, "spread_in_decades": 2.9}, {"celsius": 900, "log10_per_second": {"r²SCAN+rVV10": 1.0, "HSE06-D3(BJ)": -0.5, "rev-vdW-DF2": 1.9, "RPBE": 0.2}, "spread_in_decades": 2.4}, {"celsius": 1100, "log10_per_second": {"r²SCAN+rVV10": 2.8, "HSE06-D3(BJ)": 1.5, "rev-vdW-DF2": 3.5, "RPBE": 2.1}, "spread_in_decades": 2.0}]}]}, "states": {"about": "All of these are r²SCAN+rVV10's, unless a key names another method. An atom's number is its place in the cell, and a bonded neighbour is any atom within about 1.3 times the sum of the covalent radii, which at a saddle can be a mere contact. Energies count from the surface before the step, with any arriving gas far away. An imaginary wavenumber is from DFT's curvature along a direction that the optimiser's model gave, so its size is a lower limit. Atoms' moments are Hirshfeld's. A slab's gap and edges are those of the whole thin slab at its k-points, surface states and underside included, so they aren't the material's own. Those points omit Γ, so they can overstate even the slab's gap, and serve only to compare states. Where a molecule has no bound empty level, its LUMO is a state of its box. The dipole is the whole cell's, and is positive where its positive end is on top.", "in_order": [{"state": "the surface before the step", "is": "a minimum", "bonded_neighbours_Å": {"Ga3": "N17 1.89, N13 1.89, N15 1.89", "Ga119": "Ga4 2.45, Ga6 2.45, Ga1 2.45"}, "bader_charges_e": {"Ga3": 1.59, "Ga119": 0.02}, "gap_eV": {"r²SCAN+rVV10": 1.21, "HSE06-D3(BJ)": 1.7}, "band_edges_from_the_vacuum_eV": {"r²SCAN+rVV10": {"highest_filled": -4.92, "lowest_empty": -3.71}, "HSE06-D3(BJ)": {"highest_filled": -5.01, "lowest_empty": -3.32}}, "dipole_e_Å": 1.11}, {"state": "the arriving gas", "is": "a molecule of C₂H₈N₂", "lengths_Å": {"N121–N122": 1.43}, "bonded_neighbours_Å": {"N121": "H131 1.01, H132 1.03, N122 1.43", "N122": "N121 1.43, C123 1.45, C127 1.45"}, "bader_charges_e": {"N121": -0.68, "N122": -0.69}, "homo_lumo_gap_eV": {"r²SCAN+rVV10": 5.11, "HSE06-D3(BJ)": 5.56}}, {"state": "the path's start", "is": "a minimum", "energy_eV": -1.63, "lengths_Å": {"N121–Ga3": 2.07, "N122–Ga119": 3.06, "N121–N122": 1.46}, "bonded_neighbours_Å": {"Ga3": "N17 1.93, N13 1.93, N15 1.95, N121 2.07", "Ga119": "Ga6 2.44, Ga1 2.44, Ga4 2.47", "N121": "H131 1.03, H132 1.03, N122 1.46, Ga3 2.07", "N122": "C127 1.45, C123 1.45, N121 1.46"}, "bader_charges_e": {"Ga3": 1.67, "Ga119": 0.06, "N121": -0.84, "N122": -0.72, "sum over the atoms from the gas": 0.02}, "gap_eV": {"r²SCAN+rVV10": 1.07, "HSE06-D3(BJ)": 1.56}, "dipole_e_Å": 1.62}, {"state": "the saddle", "is": "a saddle", "energy_eV": -0.78, "lengths_Å": {"N121–Ga3": 2.03, "N122–Ga119": 2.08, "N121–N122": 1.83}, "angles_deg": {"N122–N121–Ga3": 126, "N121–N122–Ga119": 109}, "imaginary_wavenumber_per_cm": 858, "bonded_neighbours_Å": {"Ga3": "N17 1.93, N13 1.93, N15 1.96, N121 2.03", "Ga119": "N122 2.08, Ga1 2.44, Ga6 2.44, Ga4 2.98", "N121": "H131 1.03, H132 1.03, N122 1.83, Ga3 2.03", "N122": "C127 1.46, C123 1.46, N121 1.83, Ga119 2.08"}, "bader_charges_e": {"Ga3": 1.68, "Ga119": 0.2, "N121": -0.94, "N122": -0.84, "sum over the atoms from the gas": -0.17}, "moments_muB": {"cell": 0.0, "Ga4": 0.31, "N121": -0.17, "Ga119": -0.13, "N122": -0.12}, "gap_eV": {"r²SCAN+rVV10": 0.44, "HSE06-D3(BJ)": 0.78}, "dipole_e_Å": 1.74, "other_bonds_since_the_reactants": "Ga4–Ga119 parted"}, {"state": "the path's end", "is": "a minimum", "energy_eV": -3.58, "lengths_Å": {"N121–Ga3": 1.95, "N122–Ga119": 1.85, "N121–N122": 3.28}, "bonded_neighbours_Å": {"Ga3": "N121 1.95, N17 1.95, N13 1.95, N15 1.96", "Ga119": "N122 1.85, N121 2.09, Ga1 2.48, Ga6 2.48", "N121": "H131 1.02, H132 1.02, Ga3 1.95, Ga119 2.09", "N122": "C127 1.45, C123 1.45, Ga119 1.85"}, "bader_charges_e": {"Ga3": 1.68, "Ga119": 0.88, "N121": -1.31, "N122": -1.23, "sum over the atoms from the gas": -1.13}, "gap_eV": {"r²SCAN+rVV10": 0.98, "HSE06-D3(BJ)": 1.72}, "dipole_e_Å": 1.06, "other_bonds_since_the_reactants": "Ga119–N121 formed, and Ga4–Ga119 parted"}]}, "structures": {"about": "Positions in Å of the reacting groups and the atoms that hold them, with the vacuum along +z. The slab is periodic in its plane, so two bonded atoms may be printed a cell apart. The minima and saddles are r²SCAN+rVV10's.", "the path's start": "Ga1 3.68 0.02 16.53; Ga3 0.95 1.59 16.38; Ga4 6.39 1.59 16.55; Ga6 3.68 3.16 16.53; N13 1.84 -0.02 15.81; N15 -0.92 1.59 15.82; N17 1.84 3.19 15.81; Ga119 4.54 1.59 18.18; N121 0.67 1.59 18.43; N122 1.75 1.59 19.42; C123 1.67 2.79 20.22; H124 2.49 2.78 20.94; H125 1.78 3.67 19.58; H126 0.71 2.87 20.78; C127 1.67 0.37 20.21; H128 2.50 0.39 20.92; H129 0.72 0.29 20.76; H130 1.79 -0.49 19.56; H131 0.06 0.78 18.59; H132 0.07 2.42 18.58", "the saddle": "Ga1 3.68 0.04 16.53; Ga3 0.95 1.59 16.39; Ga4 6.33 1.59 16.47; Ga6 3.68 3.13 16.53; N13 1.84 -0.01 15.78; N15 -0.92 1.59 15.82; N17 1.84 3.19 15.79; Ga119 4.05 1.59 18.39; N121 0.87 1.59 18.42; N122 2.31 1.59 19.54; C123 2.10 2.80 20.33; H124 2.86 2.84 21.12; H125 2.20 3.67 19.69; H126 1.11 2.80 20.81; C127 2.10 0.37 20.33; H128 2.86 0.33 21.11; H129 1.11 0.38 20.80; H130 2.20 -0.50 19.68; H131 0.34 0.77 18.71; H132 0.34 2.42 18.71", "the path's end": "Ga1 3.65 0.05 16.64; Ga3 0.92 1.59 16.43; Ga4 6.38 1.59 16.03; Ga6 3.65 3.13 16.64; N13 1.84 -0.01 15.78; N15 -0.94 1.59 15.81; N17 1.84 3.18 15.78; Ga119 3.29 1.59 18.56; N121 1.21 1.59 18.35; N122 3.83 1.58 20.33; C123 3.64 2.78 21.11; H124 4.34 2.82 21.95; H125 3.80 3.67 20.50; H126 2.62 2.86 21.54; C127 3.62 0.38 21.11; H128 4.33 0.34 21.95; H129 2.61 0.32 21.54; H130 3.78 -0.50 20.49; H131 0.78 0.77 18.78; H132 0.79 2.41 18.78"}, "run_times": ["relaxations with the learned potential PET-MAD and D3(BJ) (120 atoms): 30 s on 8 vCPUs (Intel Xeon).", "search for the step's paths with the learned potential PET-MAD and D3(BJ) (132 atoms): 2,751 s on 16 vCPUs (Intel Xeon).", "r²SCAN+rVV10 relaxation in our DFT code, with the learned potential PET-MAD choosing the steps, 4 runs (120 to 132 atoms): 127 to 425 s each on 16 vCPUs (AMD EPYC, Intel Xeon).", "r²SCAN+rVV10 single point in our DFT code, with a search for lower electronic states, 10 runs (120 to 132 atoms): 325 to 857 s each on 16 vCPUs (AMD EPYC, Intel Xeon, Intel Xeon 6975P-C).", "r²SCAN+rVV10 relaxation of a molecule in our DFT code, with the learned potential PET-MAD choosing the steps (12 atoms): 71 s on 8 vCPUs (Intel Xeon).", "r²SCAN+rVV10 single point of a molecule in our DFT code, with a search for lower electronic states (12 atoms): 35 s on 8 vCPUs (AMD EPYC 9755).", "r²SCAN+rVV10 search for saddles and their ends in our DFT code, with the learned potential PET-MAD choosing the steps, 2 runs (132 atoms): 1,586 to 5,675 s each on 16 vCPUs (AMD EPYC, Intel Xeon).", "rev-vdW-DF2 single point of a molecule in our DFT code, with a search for lower electronic states (12 atoms): 22 s on 8 vCPUs (AMD EPYC).", "RPBE single point of a molecule in our DFT code, with a search for lower electronic states (12 atoms): 12 s on 8 vCPUs (AMD EPYC).", "HSE06-D3(BJ) single point of a molecule in our DFT code, with a search for lower electronic states (12 atoms): 27 s on 8 vCPUs (AMD EPYC).", "rev-vdW-DF2 single point in our DFT code, with a search for lower electronic states (120 atoms): 226 s on 16 vCPUs (AMD EPYC).", "RPBE single point in our DFT code, with a search for lower electronic states (120 atoms): 245 s on 16 vCPUs (AMD EPYC).", "HSE06-D3(BJ) single point in our DFT code, with a search for lower electronic states (120 atoms): 26 s on one H200.", "rev-vdW-DF2 single points on 3 structures in our DFT code, with a search for lower electronic states (132 atoms): 762 s on 16 vCPUs (AMD EPYC).", "RPBE single points on 3 structures in our DFT code, with a search for lower electronic states (132 atoms): 1,169 s on 16 vCPUs (AMD EPYC 9755).", "HSE06-D3(BJ) single points on 3 structures in our DFT code, with a search for lower electronic states (132 atoms): 108 s on one H100.", "r²SCAN+rVV10 force constants by finite differences in our DFT code, 4 runs (120 to 132 atoms): 1,445 to 11,022 s each on 16 vCPUs (AMD EPYC, AMD EPYC 9755).", "r²SCAN+rVV10 force constants by finite differences in our DFT code (12 atoms): 534 s on 8 vCPUs (AMD EPYC 9755)."]}